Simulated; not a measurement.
{"step": "AlF2* → AlF* + F*", "face": "Pt(111)", "about": "Part of a network of reactions for the thermal atomic layer deposition of Pt on itself. The slab was cut from the crystal at rev-vdW-DF2's lattice (a = 3.954 Å), and is 6.8 Å thick, with its lowest 50% of atoms held. In rev-vdW-DF2's tests of this slab with Cl, CO and an adatom, a finer k-mesh than the energies' moved an energy of adsorption by up to 0.02 eV (1.5%), a wider cell (where the site was the same) by 0.03 eV (1.7%), and more held layers by 0.04 eV (2.7%), where the percentages are of those energies' mean size.", "method": "Plane-wave PAW DFT in our DFT code. rev-vdW-DF2 made the structures and vibrations, from starts that learned potentials proposed, and r²SCAN+rVV10, optB88-vdW and RPBE are single points on those structures. optB88-vdW is close kin to rev-vdW-DF2, so their agreement shows little, and RPBE has no dispersion, so it binds large fragments too weakly. A star marks what is adsorbed. Each fragment is alone in its cell on a clean face, where a film that grows is crowded and rough. Energies are electronic, with no zero-point energy unless they say so. The slab is Pt76, with its lowest 38 atoms held, in a cell of 1.29 nm² by 22.5 Å, with a dipole correction. Its k-mesh is 2×2 shifted for structures and 3×3 shifted for energies, which are extrapolated from a Gaussian smearing of 0.2 eV. Each energy had a search for lower electronic states. rev-vdW-DF2's also tested for a magnet, and the other methods have spin only where it found one. Wavenumbers are with the slab held still, so by the reduced mass the stretch of a bond to one of its atoms is too low, by up to about half where that atom is much the lighter. Reactants and products are each at their lowest found, and apart, from runs that aren't among those timed here. Atoms count as bonded within 1.22 times the sum of their covalent radii plus 0.1 Å, and hollows of different stacking aren't told apart.", "search": "The learned potential PET-MAD began 18 scans and 40 guesses with the bonds half made, and refined the lowest, which it also tried at 24 other places. Another learned potential climbed from 32 copies of the lowest tops. DFT tried 3 of the lowest paths, and a lower one may exist. Moves between sites and conformers are taken to be faster than the step. One calculator jumped between all these structures, which is the likely cause of any warning on its trajectory's energy.", "known_errors": ["Against 15 barriers of small molecules on Ru, Rh, Ir and NiAl, derived from measurements (three are those of functionals that match molecular beams, one of them RPBE), the mean absolute error was 0.41 eV (46% of the mean size) in rev-vdW-DF2, 0.50 (55%) in r²SCAN+rVV10, 0.35 (39%) in optB88-vdW and 0.16 (18%) in RPBE. On average rev-vdW-DF2 put the 7 from the gas 0.56 eV (77%) too low, the 5 splittings on the surface 0.29 eV (31%) too low and the 3 recombinations 0.28 eV (22%) too high. In rev-vdW-DF2, 29 differences between them of over 0.2 eV (0.87 on average) were 58% off, and 86% had the right sign. So rev-vdW-DF2 missed our pass mark (0.2 eV and 25%, with differences under 50% off and 85% right in sign). RPBE met it. Trends between faces are barely tested. No measured case had a halogen, a precursor or a large ligand, or was on Mo or a silicide.", "In all 26 whole reactions that were checked against tabulated enthalpies (of metal halides, carbonyls and RuO₄), all four methods put the way from the gaseous precursor to the film too far uphill, by a mean 1.6 to 1.9 eV a molecule (47% to 57% of the mean size). Their spread doesn't show this error, and how it's shared among the steps is unknown.", "A random 162 steps were searched again on PET-MAD alone, about three times as hard and from another seed. In rev-vdW-DF2 its top was over 0.1 eV lower (about 14% of a typical barrier) in 24, and that much higher in 11. Only 10 of the lower ones were converged saddles that lead to the products, and those were at most 0.5 eV lower.", "As a test of the program alone, VASP made r²SCAN+rVV10 single points on the same structures for 1099 steps of smaller fragments without spin. Its barriers differed from our DFT code's by a mean 0.004 eV (0.6% of their mean size), and by at most 0.03."], "outcome": "The top is a saddle that was converged on DFT's forces, with a negative curvature along its mode. DFT relaxations from its two sides gave the structures before and after it. Those could stop at 0.05 eV/Å, so either may be a shelf and no true minimum.", "top_above_the_reactants_eV": {"rev-vdW-DF2": 1.62, "r²SCAN+rVV10": 1.56, "optB88-vdW": 1.7, "RPBE": 1.79, "range": "0.23 eV, 14% of their mean size (0.14 eV without RPBE)"}, "reaction_energy_eV": {"rev-vdW-DF2": 1.44, "r²SCAN+rVV10": 1.4, "optB88-vdW": 1.51, "RPBE": 1.51, "range": "0.11 eV, 8% of their mean size (0.11 eV without RPBE)", "signs": "agree"}, "rates": {"about": "By transition-state theory, at kT/h over the highest in free energy of the top and the two sides, with no tunnelling, diffusion or count of equivalent paths. Where two fragments meet, a constant is per site, and is to be multiplied by both coverages. The adsorbate's atoms vibrate harmonically on a rigid slab, with imaginary modes and those under 50 cm⁻¹ raised to that, which understates the entropy of what is loosely bound.", "°C": [200, 300, 400], "forward": {"rev-vdW-DF2_zero_point_change_to_the_top_eV": -0.02, "rev-vdW-DF2_prefactor_over_the_top_at_300_°C_per_s": "1.5e+12", "log10_rate_constant_per_s": {"rev-vdW-DF2": [-4.9, -1.9, 0.2], "r²SCAN+rVV10": [-4.2, -1.3, 0.7], "optB88-vdW": [-5.7, -2.6, -0.4], "RPBE": [-6.6, -3.3, -1.0], "range": [2.4, 2.0, 1.7], "range_without_RPBE": [1.5, 1.3, 1.1]}}, "backward": {"rev-vdW-DF2_zero_point_change_to_the_top_eV": -0.01, "rev-vdW-DF2_prefactor_over_the_top_at_300_°C_per_s": "2.5e+12", "log10_rate_constant_per_s": {"rev-vdW-DF2": [10.5, 10.9, 11.1], "r²SCAN+rVV10": [10.9, 11.1, 11.3], "optB88-vdW": [10.5, 10.9, 11.1], "RPBE": [9.6, 10.1, 10.5], "range": [1.3, 1.0, 0.8], "range_without_RPBE": [0.4, 0.2, 0.2]}}}, "in_rev-vdW-DF2": {"apart": {"AlF2*": "Al to 2 Pt", "AlF*": "Al to 3 Pt", "F*": "F to 1 Pt"}, "along_the_path": {"before": {"eV_against_the_top_on_the_structures_mesh": -1.64, "parting_Al1–F2_Å": 1.67, "bonded": "Al to 3 Pt"}, "top": {"eV_against_the_top_on_the_structures_mesh": 0.0, "parting_Al1–F2_Å": 4.25, "bonded": "Al to 3 Pt; F to 2 Pt"}, "after": {"eV_against_the_top_on_the_structures_mesh": -0.18, "parting_Al1–F2_Å": 5.78, "bonded": "Al to 3 Pt; F to 1 Pt"}}, "at_the_top": {"bonds_to_the_slab_Å": {"Al1–Pt(s)": [2.45, 2.45, 2.45], "F2–Pt(s)": [2.12, 2.38]}, "own_bonds_Å": {"Al1–F3": 1.65}, "bader_charge_e": 0.78, "bader_charges_e": {"Al1": 2.21, "F2": -0.57, "F3": -0.86}, "work_function_eV": {"clean": 5.95, "with_it": 6.35}, "d_band_centre_of_the_bonded_atoms_when_clean_eV": -2.18, "largest_move_of_a_slab_atom_Å": 0.13, "wavenumbers_cm-1": "44i 86 86 101 187 189 260 344 854", "structure_Å": "Al1 0.00 0.00 1.86; F2 -2.37 -3.52 1.69; F3 -0.01 0.02 3.51; Pt(s) -1.64 -0.19 0.05; Pt(s) 1.04 -1.33 0.09; Pt(s) 0.68 1.53 0.07; Pt(s) -3.53 -4.70 -0.02; Pt(s) -1.19 -3.00 0.01"}}, "run_times": ["a search for a fragment's poses with the learned potential PET-MAD (79 atoms): 335 s on 16 vCPUs (AMD EPYC).", "a search for a step's saddles with the learned potential PET-MAD (79 atoms): 1,034 s on 16 vCPUs (AMD EPYC).", "rev-vdW-DF2 search for a saddle and its ends in our DFT code, with the learned potential PET-MAD choosing the steps (79 atoms): 1,378 s on 16 vCPUs (Intel Xeon).", "rev-vdW-DF2 relaxation of a slab in our DFT code (76 atoms): 85 s on 16 vCPUs (Intel Xeon).", "rev-vdW-DF2 single point on a slab in our DFT code, with a search for lower electronic states, 3 runs (76 to 79 atoms): 46 to 482 s each on 16 vCPUs (AMD EPYC, Intel Xeon).", "r²SCAN+rVV10 single point on a slab in our DFT code, with a search for lower electronic states, 2 runs (76 to 79 atoms): 208 to 216 s each on 16 vCPUs (AMD EPYC).", "optB88-vdW single point on a slab in our DFT code, with a search for lower electronic states, 2 runs (76 to 79 atoms): 58 to 71 s each on 16 vCPUs (AMD EPYC).", "RPBE single point on a slab in our DFT code, with a search for lower electronic states, 2 runs (76 to 79 atoms): 50 to 78 s each on 16 vCPUs (AMD EPYC).", "searches for saddles and their ends with a learned potential, and not DFT (79 atoms): 13 s on one shared H100.", "rev-vdW-DF2 force constants of an adsorbate by finite differences in our DFT code (79 atoms): 1,012 s on 16 vCPUs (Intel Xeon)."]}